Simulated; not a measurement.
{"property": "formation energy and charge levels of a defect in a 2D semiconductor or insulator", "host": "monolayer PtSe₂ (1T)", "formula": "PtSe2", "defect": "Ir on a site of Pt beside an adatom of H", "symbol": "Ir_Pt–H_ad", "series": ["Atoms on a site of Pt, beside an adatom of H, in monolayer PtSe₂, with what is put in changing", "Monolayers with Ir on the site of a cation beside H as an adatom, with the host changing"], "method": "Plane-wave PAW DFT in our DFT code, on a free-standing monolayer that repeats only in its plane, with no symmetry and no vibrations. r²SCAN+rVV10 made 104 rough relaxations in a cell of 36 sites at one k-point, from different sites, remade bonds, random moves and net spins, and from the lowest neutral shapes among 120 relaxations in a learned potential. The search had no starts from the learned potential PET-MAD. In 3,051 other cases its starts gave a neutral form over 0.1 eV (4% of a typical gap) below the other first starts' in 1.0%, and such a form of another defect in 2.4%. That test covered only neutral states. r²SCAN+rVV10 relaxed the lowest few at each charge in the main cell of 75 sites at Γ, and HSE06, which has no dispersion here, relaxed the lowest few of those, and each charge's shape at the next. r²SCAN+rVV10 also tried HSE06's lowest. rev-vdW-DF2 relaxed only r²SCAN+rVV10's lowest, or failing that HSE06's. Each of these three functionals has its own lattice, which is held. Forces were brought under 0.025 eV/Å. The charges from −2 to +2 were tried. The screened hybrid is a single point on HSE06's structure. It is r²SCAN with a share of exact exchange that follows the sheet's calculated screening, from 6% at short range to 100% at long range. Spin–orbit coupling is only in the values that name it, which are single points with any moment along the normal. Each listed charge's lowest state in the main cell was tested by our DFT code's search for lower electronic states. A charged cell is corrected to a lone defect by our own form of the dielectric-slab correction (after Komsa and others, Phys. Rev. X 4, 031044), with r²SCAN+rVV10's static polarisabilities and the far atoms' potentials.", "lab_check_and_known_error": "This kind missed its lab check for levels, sites and ionisation energies, and passed it for the type of doping. The levels were measured by tunnelling in Mo and W dichalcogenides on substrates, while these sheets are free, and are themselves uncertain by 0.1 to 0.35 eV. With spin–orbit shifts added, HSE06's one-electron levels missed 21 measured depths by 0.30 eV on average (14% of the gap, against a mark of 10%), mostly by being shallower, and ordered 87% of clearly different pairs rightly. Its charge transition levels missed 12 by 0.29 eV (15%), the screened hybrid's by 0.27 (14%), and both ordered only 55% rightly. HSE06 had the measured type of doping in 24 of 26 cases, and the site, shape or spin in 10 of 14, some of them measured on thicker crystals, and two hosts' ionisation energies missed by 3% on average. Before doubtful measurements were set aside those were 25 of 29, 10 of 15 and, for three hosts, 6%. No formation energy was checked against a measurement. In r²SCAN+rVV10, and mostly in Mo and W dichalcogenides, a cell about twice as large moved formation energies and levels by 0.02 eV on average (under 1% of the mean energy or gap), though a shallow carrier's can move by 0.2. In that functional VASP repeated 49 formation energies to 0.02 eV on average (0.7% of their mean size), and 99 levels to under 0.01 eV (0.3% of the gap). In 59 cases from across this kind, a search with three times the starts found an HSE06 state that was over 0.1 eV lower (4% of a typical gap) at 10 of 195 charges, by up to 0.85 eV, though at none in a Mo or W dichalcogenide.", "definitions": "A defect counts as named while its guests stay near their sites and no other atom leaves its own by most of a bond. Other defects of the same atoms, such as swaps, weren't searched in full. Charge transition levels are thermodynamic, between the lowest shapes and spins found at each charge, and include the weakly screened energy of charging a sheet in vacuum. Of the band gaps, only the screened hybrid's and G₀W₀'s have that energy too, so a level just beyond another method's edge (a negative depth) can be inside a free sheet's gap. The screened hybrid's depths can be a few tenths of an eV too large, as its gap is mostly wider than G₀W₀'s and lacks spin–orbit coupling. A substrate or a dielectric would narrow the gap, and make donors and acceptors shallower. A carrier spreads over the cell if its mean weight on the outer half of the atoms is over 60% of that on all. A charge that is only such a carrier isn't counted, and a method that doesn't hold a charge has no value for its levels. A defect that is positive at mid-gap acts as a donor, and one that is negative as an acceptor, while a neutral one may still be a deep trap. There two charges are given where a level lies within 0.1 eV, and a neutral defect's spread carrier counts as given up. The screening length is 2π times the in-plane polarisability. One-electron levels are Kohn–Sham eigenvalues above that method's valence band, aligned by the far atoms with no charge correction. They're among the ten bands on either side of the last filled one, less those that spread over the cell. Without spin or spin–orbit coupling each holds two electrons. HSE06's solid reservoirs have r²SCAN+rVV10's cells, which are scaled to its own minimum unless they hold layers, chains or molecules. In a limit that is rich in one of the host's elements, the monolayer sets the other's, and no further compound is considered. A method in which the monolayer is unstable against its elements has no such limits. Heights count from the bent sheet, and nearest atoms are in Å from the defect's middle, with z along the normal. Moments are Hirshfeld's. A small v is a vacancy.", "notes": ["HSE06 suits metals poorly, so its formation energies that rest on metallic Pt are less sure, though the levels don't rest on that. In HSE06, r²SCAN+rVV10 and rev-vdW-DF2 that metal has a cohesion of about 4.9, 6.1 and 5.9 eV an atom.", "HSE06 suits metals poorly, so its formation energies that rest on metallic Ir are less sure, though the levels don't rest on that. In HSE06, r²SCAN+rVV10 and rev-vdW-DF2 that metal has a cohesion of about 6.4, 7.6 and 7.7 eV an atom.", "Ir_Pt–H_ad(0) is counted, in r²SCAN+rVV10 and the runs that start from it, with another shape. There: One Ir lies 0.25 Å along the normal from a site of Pt, with 1 H at 1.56 Å and 6 Se at 2.53 Å. One H lies 1.81 Å along the normal from a site of Pt, with 1 Ir at 1.56 Å. The Ir and the H are 1.55 Å apart.", "Ir_Pt–H_ad(-1) is counted, in r²SCAN+rVV10 and the runs that start from it, with another shape. There: One Ir lies 0.06 Å along the normal and 0.06 Å sideways from a site of Pt, with 6 Se at 2.49 (×5) and 2.50 Å. One H lies 1.30 Å from the sheet's middle plane, bridging two atoms, with 1 Se at 1.60 Å and 1 Pt at 1.79 Å. Of the host's atoms, these have drawn apart: Pt–Se from 2.51 to 3.22 Å. The Ir and the H are 3.14 Å apart.", "In HSE06 the level to the charge +2 lies well inside the valence band, and isn't listed.", "In HSE06 the level to the charge -2 lies well inside the conduction band, and isn't listed."], "host_values": {"lattice_constants_Å": {"HSE06": [3.692], "r²SCAN+rVV10": [3.684], "rev-vdW-DF2": [3.719]}, "bonds_in_HSE06_Å": {"Pt–Se": [2.5]}, "band_gap_eV": {"HSE06": 1.98, "screened hybrid": 2.47, "r²SCAN+rVV10": 1.57, "rev-vdW-DF2": 1.3, "r²SCAN+rVV10 with spin–orbit coupling": 1.4, "G₀W₀ from r²SCAN, on HSE06's structure": 2.35}, "valence_band_from_the_vacuum_eV": {"HSE06": -6.13, "screened hybrid": -6.44, "r²SCAN+rVV10": -5.95, "rev-vdW-DF2": -5.86, "r²SCAN+rVV10 with spin–orbit coupling": -5.75}, "static_screening_length_in_r²SCAN+rVV10_Å": 45.9, "formation_energy_eV_per_formula_unit": {"HSE06": -1.55, "r²SCAN+rVV10": -1.06, "rev-vdW-DF2": -0.88}}, "formation_energy_when_neutral_eV": {"caution": "Some of these results are doubtful; see the notes after them.", "from fcc Ir, H₂ gas and fcc Pt": {"HSE06": 0.65, "r²SCAN+rVV10": 0.85, "rev-vdW-DF2": 0.86}, "on the two limits": "They are lower bounds, since a guest's own compounds with the host's elements may form first, which can raise them by several eV.", "Pt-rich, with Ir from fcc Ir and H from H₂ gas": {"HSE06": 0.65, "r²SCAN+rVV10": 0.85, "rev-vdW-DF2": 0.86}, "Se-rich, with Ir from fcc Ir and H from H₂ gas": {"HSE06": -0.9, "r²SCAN+rVV10": -0.21, "rev-vdW-DF2": -0.02}, "notes_on_the_results": {"caution": ["At the charge 0, r²SCAN+rVV10 has another shape or spin than HSE06, and rev-vdW-DF2 starts from that."]}}, "energy_to_part_it_into_its_two_neutral_defects_eV": {"HSE06": 1.18, "r²SCAN+rVV10": 0.98, "rev-vdW-DF2": 0.96}, "charge_with_the_Fermi_level_at_mid_gap": {"HSE06": "0", "screened hybrid": "0", "r²SCAN+rVV10": "0", "rev-vdW-DF2": "0"}, "charges_stable_within_the_gap": {"HSE06": [0, -1], "screened hybrid": [1, 0, -1]}, "charge_transition_levels": [{"transition": "(+1/0)", "caution": "Some of these results are doubtful; see the notes after them.", "from_the_vacuum_eV": {"HSE06": -6.31, "screened hybrid": -6.25, "r²SCAN+rVV10": -6.18, "rev-vdW-DF2": -6.18, "r²SCAN+rVV10 with spin–orbit coupling": -6.04}, "above_the_valence_band_eV": {"HSE06": -0.18, "screened hybrid": 0.19, "r²SCAN+rVV10": -0.23, "rev-vdW-DF2": -0.32, "r²SCAN+rVV10 with spin–orbit coupling": -0.29}, "below_the_conduction_band_eV": {"HSE06": 2.16, "screened hybrid": 2.28, "r²SCAN+rVV10": 1.8, "rev-vdW-DF2": 1.62, "r²SCAN+rVV10 with spin–orbit coupling": 1.69}, "notes_on_the_results": {"caution": ["At the charge 0, r²SCAN+rVV10 has another shape or spin than HSE06, and rev-vdW-DF2 starts from that."]}}, {"transition": "(0/-1)", "from_the_vacuum_eV": {"HSE06": -4.45, "screened hybrid": -4.52, "r²SCAN+rVV10": -4.47, "rev-vdW-DF2": -4.46, "r²SCAN+rVV10 with spin–orbit coupling": -4.47}, "above_the_valence_band_eV": {"HSE06": 1.68, "screened hybrid": 1.92, "r²SCAN+rVV10": 1.48, "rev-vdW-DF2": 1.41, "r²SCAN+rVV10 with spin–orbit coupling": 1.28}, "below_the_conduction_band_eV": {"HSE06": 0.29, "screened hybrid": 0.55, "r²SCAN+rVV10": 0.09, "rev-vdW-DF2": -0.1, "r²SCAN+rVV10 with spin–orbit coupling": 0.11}, "notes_on_the_results": {"caution": ["At the charge 0, r²SCAN+rVV10 has another shape or spin than HSE06, and rev-vdW-DF2 starts from that. At the charge -1, r²SCAN+rVV10 has another shape or spin than HSE06, and rev-vdW-DF2 starts from that."]}}], "agreement_of_the_methods": "HSE06, r²SCAN+rVV10 and rev-vdW-DF2 agree on the sign of the formation energy from the elements, and span 0.21 eV, or 24% of the largest. HSE06, screened hybrid, r²SCAN+rVV10 and rev-vdW-DF2 agree on its charge at mid-gap. From the vacuum, the 4 functionals' (+1/0) levels span 0.13 eV, or 7% of HSE06's gap. From the vacuum, the 4 functionals' (0/-1) levels span 0.07 eV, or 4% of HSE06's gap.", "states": [{"charge": 1, "method": "HSE06", "net_spin_μB": 1, "structure": "One Ir lies 0.11 Å along the normal and 0.11 Å sideways from a site of Pt, with 6 Se at 2.43, 2.45 (×2), 2.48 and 2.55 (×2) Å. One H lies 1.40 Å beyond the sheet's outer plane of atoms, in line with a site of Se along the normal, with 1 Se at 1.48 Å. The Ir and the H are 3.53 Å apart.", "largest_moments_μB": ["Ir 0.17", "Se 0.11", "Se 0.11", "Se 0.09", "Se 0.05"], "Bader_charges_e": ["Ir +0.25", "H -0.03"], "one_electron_levels_in_the_gap_eV": {"HSE06": ["1.91: up, empty, 58% on Se, 38% on Pt", "0.31: down, empty, 73% on Se, 15% on Ir, 12% on Pt", "1.92: down, empty, 58% on Se, 38% on Pt"], "r²SCAN+rVV10 with spin–orbit coupling": ["0.07: empty", "1.31 (×2): empty"]}, "charge_correction_eV": 0.76, "nearest_atoms": ["Ir 1.03 0.59 0.15", "H -1.03 -0.59 2.76", "Se -0.89 -0.51 1.28", "Se 0.94 -1.57 -1.21", "Se -0.89 1.59 -1.21", "Se 2.76 1.59 -1.22", "Se 0.95 2.72 1.36", "Se 2.83 -0.55 1.36", "Pt -2.79 0.55 0.10", "Pt -0.91 -2.69 0.10", "Pt 4.64 0.52 0.02", "Pt 2.77 3.76 0.02", "Pt -0.92 3.75 0.04", "Pt 2.80 -2.68 0.04"]}, {"charge": 0, "method": "HSE06", "net_spin_μB": 0, "structure": "One Ir lies 0.05 Å sideways from a site of Pt, with 6 Se at 2.45 (×2), 2.48 (×2) and 2.52 (×2) Å. One H lies 1.35 Å beyond the sheet's outer plane of atoms, in line with a site of Se along the normal, with 1 Se at 1.48 Å. The Ir and the H are 3.47 Å apart.", "Bader_charges_e": ["Ir +0.25", "H -0.05"], "one_electron_levels_in_the_gap_eV": {"HSE06": ["1.93: empty, 58% on Se, 38% on Pt"], "r²SCAN+rVV10 with spin–orbit coupling": ["1.33 (×2): empty"]}, "nearest_atoms": ["Ir 0.99 0.57 0.05", "H -0.99 -0.57 2.66", "Se -0.88 -0.51 1.19", "Se 2.78 1.61 -1.27", "Se 0.96 -1.58 -1.26", "Se -0.89 1.63 -1.25", "Se 0.97 2.71 1.32", "Se 2.83 -0.51 1.32", "Pt -0.90 -2.69 0.04", "Pt -2.78 0.57 0.04", "Pt 4.66 0.55 0.00", "Pt 2.81 3.76 0.00", "Pt -0.89 3.76 0.03", "Pt 2.81 -2.65 0.03", "Se -2.77 -3.74 1.33", "Se -4.63 -0.52 1.33"], "next_states_found": [{"higher_by_eV": {"HSE06": 0.09}, "net_spin_μB": 0, "structure": "One Ir lies 0.24 Å along the normal from a site of Pt, with 1 H at 1.55 Å and 6 Se at 2.52 Å. One H lies 1.79 Å along the normal from a site of Pt, with 1 Ir at 1.55 Å. The Ir and the H are 1.56 Å apart."}]}, {"charge": -1, "method": "HSE06", "net_spin_μB": 1, "structure": "One Ir lies 0.07 Å along the normal from a site of Pt, with 6 Se at 2.48 (×3) and 2.49 (×3) Å. One H lies 1.16 Å beyond the sheet's outer plane of atoms, leaning from its nearest atom, with 1 Se at 1.49 Å. Of the host's atoms, these have drawn apart: Pt–Se from 2.50 to 3.05 Å. The Ir and the H are 3.07 Å apart.", "largest_moments_μB": ["Se 0.37", "Pt 0.36"], "Bader_charges_e": ["Ir +0.26", "H -0.10"], "one_electron_levels_in_the_gap_eV": {"HSE06": ["0.02: up, filled, 71% on Se, 15% on Pt, 14% on Ir", "0.06: up, filled, 74% on Se, 14% on Ir, 12% on Pt", "0.51: up, filled, 64% on Se, 33% on Pt", "0.02: down, filled, 70% on Se, 15% on Ir, 15% on Pt", "0.08 (×3): down, filled, 80% on Se, 12% on Pt, 7% on Ir", "1.76: down, empty, 56% on Se, 39% on Pt"], "r²SCAN+rVV10 with spin–orbit coupling": ["0.22 (×2): filled", "0.38: filled", "0.94: empty"]}, "charge_correction_eV": 0.74, "nearest_atoms": ["Ir 0.29 0.91 0.15", "H -0.29 -0.91 2.55", "Se -1.30 -0.29 1.65", "Se -1.55 1.96 -1.18", "Se 2.06 1.99 -1.21", "Se 0.28 -1.20 -1.16", "Se 2.17 -0.13 1.37", "Se 0.26 3.09 1.37", "Se 0.31 -3.38 1.39", "Pt -1.54 -2.28 0.16", "Pt 3.96 0.94 0.03", "Pt -1.58 4.13 0.04", "Pt 2.14 -2.27 0.08", "Pt 2.10 4.13 0.05", "Pt -3.50 0.99 -0.04"], "next_states_found": [{"higher_by_eV": {"HSE06": 0.06}, "net_spin_μB": 1, "structure": "One Ir lies 0.06 Å along the normal and 0.06 Å sideways from a site of Pt, with 6 Se at 2.48 (×3) and 2.49 (×3) Å. One H lies 0.05 Å beyond the sheet's outer plane of atoms, with 1 Se at 1.56 Å and 1 Pt at 1.86 Å. Of the host's atoms, these have drawn apart: Pt–Se from 2.50 to 3.23 Å. The Ir and the H are 3.13 Å apart."}]}], "lowest_neutral_shapes_of_the_search": [{"method": "r²SCAN+rVV10, roughly, in the small cell", "above_the_lowest_eV": 0.0, "net_spin_μB": 0, "structure": "One Ir lies 0.24 Å along the normal from a site of Pt, with 1 H at 1.56 Å and 6 Se at 2.53 Å. One H lies 1.79 Å along the normal from a site of Pt, with 1 Ir at 1.56 Å. The Ir and the H are 1.55 Å apart."}, {"method": "r²SCAN+rVV10, roughly, in the small cell", "above_the_lowest_eV": 0.04, "net_spin_μB": 0, "structure": "One Ir lies 0.05 Å sideways from a site of Pt, with 6 Se at 2.45 (×2), 2.48 (×2) and 2.52 (×2) Å. One H lies 1.38 Å beyond the sheet's outer plane of atoms, in line with a site of Se along the normal, with 1 Se at 1.49 Å. The Ir and the H are 3.51 Å apart."}, {"method": "r²SCAN+rVV10, roughly, in the small cell", "above_the_lowest_eV": 0.39, "net_spin_μB": 0, "structure": "One Ir lies on a site of Pt, with 6 Se at 2.48 (×2) and 2.50 (×4) Å. One H lies 0.35 Å beyond the sheet's outer plane of atoms, with 1 Se at 1.54 Å and 1 Pt at 1.93 Å. Of the host's atoms, these have drawn apart: Pt–Se from 2.51 to 2.97 Å. The Ir and the H are 3.38 Å apart."}, {"method": "r²SCAN+rVV10, roughly, in the small cell", "above_the_lowest_eV": 0.92, "net_spin_μB": 2, "structure": "One Ir lies 0.06 Å sideways from a site of Pt, with 6 Se at 2.48 (×3), 2.49 and 2.51 (×2) Å. One H lies 1.27 Å from the sheet's middle plane, bridging two atoms, with 1 Se at 1.59 Å and 1 Pt at 1.80 Å. Of the host's atoms, these have drawn apart: Pt–Se from 2.51 to 3.23 Å. The Ir and the H are 3.14 Å apart."}], "run_times": ["r²SCAN+rVV10 single point in our DFT code (36 atoms): 16 s on 4 vCPUs (AMD EPYC).", "r²SCAN+rVV10 rough relaxations of the search, up to eight in turn, in our DFT code, 18 runs (37 atoms): 97 to 1,858 s each on 4 vCPUs (AMD EPYC 9755).", "relaxations with a learned potential, and not DFT (37 atoms): 8 s on one shared H100.", "r²SCAN+rVV10 single point in our DFT code, 7 runs (75 to 76 atoms): 33 to 170 s each on 16 vCPUs (AMD EPYC, AMD EPYC 9755).", "r²SCAN+rVV10 relaxation in our DFT code, 15 runs (76 atoms): 111 to 1,006 s each on 16 vCPUs (AMD EPYC 9755, Intel Xeon 6975P-C).", "HSE06 single point in our DFT code (75 atoms): 195 s on 16 vCPUs (AMD EPYC).", "HSE06 relaxation in our DFT code, 13 runs (76 atoms): 12 to 35 s each on one H100.", "HSE06 search for a lower electronic state in our DFT code, 7 runs (76 atoms): 35 to 111 s each on one H100.", "r²SCAN+rVV10 search for a lower electronic state in our DFT code, 7 runs (76 atoms): 296 to 371 s each on 16 vCPUs (AMD EPYC 9755, Intel Xeon 6975P-C).", "screened hybrid single point in our DFT code (75 atoms): 23 s on one H200.", "screened hybrid single point with a search for a lower electronic state in our DFT code, 5 runs (76 atoms): 43 to 98 s each on one H100.", "rev-vdW-DF2 single point in our DFT code (75 atoms): 33 s on 16 vCPUs (AMD EPYC).", "rev-vdW-DF2 relaxation with a search for a lower electronic state in our DFT code, 5 runs (76 atoms): 106 to 308 s each on 16 vCPUs (AMD EPYC 9755, Intel Xeon 6975P-C).", "r²SCAN+rVV10 spin–orbit single point in our DFT code (75 atoms): 12 s on one H100.", "r²SCAN+rVV10 spin–orbit single point with a search for a lower electronic state in our DFT code, 5 runs (76 atoms): 22 to 37 s each on one H100."]}